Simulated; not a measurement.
{"formula": "LiNdTi2O6", "space_group": "Pmc2_1", "property": "surface energy and band edges", "of": {"face": "(0 1 1)", "terminations": ["Nd, with Nd at 0.11 Å and 4 O at 0.28 Å beneath it as cut", "Li, with Li at 0.30 Å and 4 O at 1.18 Å beneath it as cut"]}, "method": {"name": "r²SCAN on a slab", "program": "our DFT code"}, "notes": ["The cut breaks 11.9 Nd–O (2.37 to 2.58 Å), 6.8 Ti–O (2.09 to 2.19 Å) and 5.1 Li–O (2.07 to 2.08 Å) bonds per nm², besides 3.4 Li–O (2.75 Å) contacts, for the two new faces together.", "The slab's two sides differ, so its energy and stress are their means, and any pair of numbers is in the order of the terminations.", "The slab is bare and stoichiometric. A learned potential (PET-OMat) chose its cut.", "The remaining notes are on the crystal's structure and ground state.", "Nd is calculated as trivalent, with its 4f electrons held in the core, so their moment and levels are left out. Its PAW file is pslibrary's, regenerated with an added f projector that was set by agreement with VASP.", "The gap in r²SCAN is usually too narrow, but the 4f levels that are left out, above all Pr's and Tb's, can really lie inside a wide gap, and make the real one narrower still."], "caution": "Some of these results are doubtful; see the notes after them.", "structure": {"cell": {"a": 7.62, "b": 5.329, "c": 5.54}, "sites": [["Li", "2a", 0, 0.2106, 0], ["Nd", "2b", 0.5, 0.2354, 0.0782], ["Ti", "4c", 0.2332, 0.2619, 0.6006], ["O", "2a", 0, 0.1521, 0.6319], ["O", "2b", 0.5, 0.3257, 0.647], ["O", "4c", 0.2135, 0.4439, 0.9342], ["O", "4c", 0.2976, 0.0398, 0.3548]], "relaxed_in": "r²SCAN", "starting_structure": "a calculated one from the Materials Project", "slab": {"atoms": 100, "thickness_A": 19.2, "surface_cell": {"a": 7.62, "b": 7.69, "gamma": 90.0}}}, "values": {"mean_surface_energy_J_per_m2": null, "ionisation_energy_eV": null, "electron_affinity_eV": null}, "ground_state": {"method": "r²SCAN", "program": "our DFT code", "energy_above_hull_meV_per_atom": 13, "magnetic_order_without_4f_moments": "none"}, "notes_on_the_results": {"notes": ["As cut, the slab has an electric field inside, from a polar cut or from charge that passes between its sides, and it wasn't relaxed. Another termination of this face needn't have one. Such a field tilts a slab's levels, and makes its energy depend on its thickness. So its figures are unreliable, and none is given as a value."], "on_the_method": {"known_error": "None applies, since it gives no value."}}, "run_times": {"this_property": ["The learned potential PET-OMat, first guess at the structure, which DFT may not use (20 atoms): 9 s on 4 vCPUs (AMD EPYC).", "The learned potential PET-OMat, screening and relaxations of candidate slabs, 4 runs (at most 128 atoms): from 2.0 min (1 face) to 12 min (12 faces) on 16 vCPUs (AMD EPYC), summing to 20 min.", "Our DFT code, r²SCAN single point, 7 runs: from 17 s (40 atoms, 16 k-points, cell with vacuum) to 2.7 min (60 atoms, 88 k-points, cell with vacuum) on 16 vCPUs (AMD EPYC), summing to 5.5 min.", "Our DFT code, r²SCAN single point, 7 runs: from 15 s (20 atoms, 60 k-points) to 38 s (40 atoms, 9 k-points, cell with vacuum) on 4 vCPUs (AMD EPYC), summing to 3.1 min.", "Our DFT code, r²SCAN relaxation in a fixed cell, 4 runs (cell with vacuum): from 22 s (60 atoms, 9 k-points, 7 steps) to 44 s (60 atoms, 12 k-points, 9 steps) on 16 vCPUs (AMD EPYC), summing to 2.0 min.", "Our DFT code, r²SCAN single point with band energies, 2 runs (60 atoms, cell with vacuum): 46 s (12 k-points, bands at 22 k-points) and 56 s (16 k-points, bands at 28 k-points) on 16 vCPUs (AMD EPYC).", "Our DFT code, r²SCAN single point with band energies, 2 runs (20 atoms, bands at 1 k-point): 12 s (24 k-points) and 13 s (32 k-points) on 4 vCPUs (AMD EPYC).", "Our DFT code, HSE06 single point with band energies (20 atoms, 24 k-points, bands at 5 k-points): 89 s on 16 vCPUs (AMD EPYC).", "Our DFT code, HSE06 single point, 2 runs (40 atoms, cell with vacuum): 5.5 min (6 k-points) and 6.7 min (9 k-points) on 16 vCPUs (AMD EPYC).", "Together these used 12 vCPU-hours.", "These runs were for 4 cuts of its faces together."]}}